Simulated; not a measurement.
{"formula": "Y4GeSe2", "space_group": "Cmcm", "property": "relaxed structure and formation energy", "method": {"name": "r²SCAN+rVV10", "program": "dft", "known_error": "On compounds with a large volume per atom in our tests, it missed measured formation enthalpies by 0.06 eV per atom and volumes by 1.7% on average. Its competing phases and elements may have used any of our builds. Put on one zero, their energies agreed within 0.13 meV per atom in nine of ten, but about one magnetic run in fifty ended in another state."}, "notes": ["A learned potential took the relaxation's first steps, and DFT finished it. No distortion of lower symmetry was looked for, except any that an order of spins or orbitals brings, so the crystal may be unstable against one.", "The hull is built from a list of measured and predicted phases of these elements, in the same method. Most of those were relaxed by a learned potential and then loosely by DFT, which in a few left the potential's cell as it was.", "In our tests the cohesive energies of 22 transition metals missed by 0.4 eV per atom on average, and a compound carries its elements' errors in proportion.", "The states at the Fermi level are averaged over about 0.1 eV.", "A label such as Y1 counts that element's sites, in the structure's order.", "The formation energy is relative to hcp Y (ferromagnetic in r²SCAN+rVV10, unlike the real metal; the moments lower that metal by about 40 meV per Y atom), diamond Ge and trigonal Se.", "Our list of phases has no other structure of this formula, so none was compared."], "caution": "Some of these results are doubtful; see the notes after them.", "structure": {"cell": {"a": 4.035, "b": 13.075, "c": 13.486}, "sites": [["Y", "4a", 0, 0, 0], ["Y", "4c", 0, 0.4516, 0.25], ["Y", "8f", 0, 0.2798, 0.6263], ["Ge", "4c", 0, 0.1068, 0.25], ["Se", "8f", 0, 0.3617, 0.0639]], "relaxed_in": "r²SCAN+rVV10", "before_relaxation": {"source": "a calculated one from the Alexandria database", "space_group": "Cmcm", "cell": {"a": 4.062, "b": 13.12, "c": 13.601}, "sites": [["Y", "4a", 0, 0, 0], ["Y", "4c", 0, 0.4506, 0.25], ["Y", "8f", 0, 0.2792, 0.6269], ["Ge", "4c", 0, 0.1076, 0.25], ["Se", "8f", 0, 0.3614, 0.063]]}}, "values": {"formation_energy_eV_per_atom": -1.489, "energy_above_hull_meV_per_atom": 90, "cohesive_energy_eV_per_atom": 5.32, "band_gap_eV": 0.0, "states_at_fermi_level_per_eV_per_atom": 0.5, "unenhanced_sommerfeld_coefficient_mJ_per_K2_per_mol_of_atoms": 1.18, "density_g_per_cm3": 5.47, "volume_Å3_per_atom": 25.41, "magnetic_order": "antiferromagnetic", "kind_of_order_is_decided_in_this_method": true, "net_moment_μB_per_formula_unit": 0.0, "dimensions_of_bonding": 3, "is_polar": false, "nearest_neighbours_Å": {"Y–Se": 2.77, "Y–Ge": 2.86}, "neighbours": {"Y1": "4 Se at 2.84 Å and 2 Ge at 3.65 Å [YSe₄ square]", "Y2": "2 Se at 2.77 Å and 2 Ge at 2.86 Å [YSe₂Ge₂, with angles of 90, 107 and 130°]", "Y3": "3 Se (1 at 2.78 and 2 at 2.86 Å), 2 Ge at 3.01 Å and 1 Y at 3.34 Å", "Ge": "8 Y (2 at 2.86, 4 at 3.01 and 2 at 3.65 Å)", "Se": "6 Y at 2.77 to 2.86 Å [SeY₆ octahedron]"}, "lowest_mixture_of_other_formulas": [{"formula": "Y3GeSe2", "space_group": "Immm", "share_of_atoms": 0.857, "formation_energy_eV_per_atom": -1.843, "structure_is_from": "OQMD"}, {"formula": "Y", "share_of_atoms": 0.143}], "energy_above_that_mixture_meV_per_atom": 90}, "notes_on_the_results": {"notes": ["Through its 4 Se, Y1 shares edges with 4 Y, and corners with 12 Y (Y–Se–Y 88 to 179°). Through its 2 Se, Y2 shares corners with 10 Y (Y–Se–Y 90 to 178°). Through its 3 Se, Y3 shares edges with 3 Y, and corners with 9 Y (Y–Se–Y 88 to 179°). That count leaves out Ge.", "Only some starts reach its moments, and DFT often gives such a metal moments that the real one lacks, so this one's may not be real."]}, "run_times": {"relaxation_and_ground_state": ["The learned potential PET-MAD, first guess at the structure, which DFT may not use (14 atoms): 12 s on 4 vCPUs (AMD EPYC).", "r²SCAN+rVV10 single point, 2 runs (14 atoms): 18 s (96 k-points, light settings) and 33 s (24 k-points, spin-polarised) on 4 vCPUs (AMD EPYC).", "r²SCAN+rVV10 single point, 11 runs: from 9 s (14 atoms, 240 k-points) to 53 s (28 atoms, 120 k-points, spin-polarised) on 16 vCPUs (AMD EPYC), summing to 3.1 min.", "r²SCAN+rVV10 relaxation, 2 runs: 16 s (14 atoms, 108 k-points, 6 steps) and 49 s (28 atoms, 81 k-points, spin-polarised, 5 steps) on 16 vCPUs (AMD EPYC).", "r²SCAN+rVV10 single point with band energies (28 atoms, 120 k-points, bands at 97 k-points, spin-polarised): 1.8 min on 16 vCPUs (AMD EPYC).", "Together these used 1.7 vCPU-hours."]}}